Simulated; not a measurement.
{"series": "In on La's site in different crystals", "what_changes": "the host, in order of its band gap", "about": "These values are gathered from the members' own records, and the series may have further members that aren't given here. A pair of members is compared in the methods that have both. The methods disagree on it if two put it in opposite orders, each by more than any stated margin, and it's otherwise too close to tell if one is within that margin. Signs are counted likewise. A percentage is null where the mean size is within the margin. Agreement between methods doesn't show that they're right.", "quantities": [{"quantity": "the donor level, at which it stops being positive, in eV below the conduction-band bottom", "methods_and_checks": ["Each member is one guest atom in a supercell at one k-point, corrected for the cell's size, and usually by a larger cell in r²SCAN, which in narrow gaps has four. With VASP its structures were searched for in PBEsol and relaxed in r²SCAN, with rVV10 where that is named. The hybrids HSE06 and DD-RSH-CAM, in our DFT code, start mainly from those and from each other's, and r²SCAN's levels are set against HSE06's band edges, so the three aren't independent. Spin–orbit coupling is left out. Where an element has several sites, members may be on different ones. A value that isn't settled is left out, and the members' own records have further doubts. On 104 measured levels r²SCAN was 14% of the gap off on average, which passed our mark. It missed on 3d metals on a site and in Ge. On 105 measured levels HSE06 was 13% of the gap off on average, which passed our mark. It missed on 3d metals on a site, on interstitials and in Ge. On 98 measured levels DD-RSH-CAM was 16% of the gap off on average, which passed our mark. It missed on 3d metals on a site, on interstitials, in Ge, on single acceptors, on interstitial hydrogen and on 3d metals. The tests of the method as it's run here weren't blind: the calculation, and our rules for which values count, were refined after results on those cases had been seen, though nothing was fitted to them. In earlier blind tests against measurement, all three passed our mark on hydrogen and missed it on single donors, and r²SCAN passed it on 3d metals and missed it on single acceptors. A level in the gap is never negative, so the tally of signs says nothing here."], "members": [{"member": "La2O3 (Ia-3)", "note": "It is (+2/0) in HSE06 and DD-RSH-CAM. It rests on a trapped carrier's orbital in r²SCAN.", "r²SCAN": 4.18, "HSE06": 4.22, "DD-RSH-CAM": 4.47}, {"member": "La2O3 (P-3m1)", "note": "It is (+2/0) in each method.", "r²SCAN": 4.21, "HSE06": 4.03, "DD-RSH-CAM": 4.25}, {"member": "LaAlO3 (R-3c)", "note": "None is counted, though there may be one, in r²SCAN. It isn't settled in HSE06 and DD-RSH-CAM. It has no larger supercell."}], "agreement": {"margin": 0.05, "all methods": {"on_each_member's_sign": {"agree": 2, "disagree": 0}, "on_each_pair's_order": {"agree": 0, "disagree": 0, "too_close_to_tell": 1}}, "HSE06 against r²SCAN": {"on_each_member's_sign": {"agree": 2, "disagree": 0}, "on_each_pair's_order": {"agree": 0, "disagree": 0, "too_close_to_tell": 1}, "mean_difference": -0.07, "mean_absolute_difference_as_percent_of_the_mean_size": 2.6, "mean_absolute_difference_in_changes_between_members_as_percent_of_their_mean_size": null}, "DD-RSH-CAM against r²SCAN": {"on_each_member's_sign": {"agree": 2, "disagree": 0}, "on_each_pair's_order": {"agree": 0, "disagree": 0, "too_close_to_tell": 1}, "mean_difference": 0.165, "mean_absolute_difference_as_percent_of_the_mean_size": 3.9, "mean_absolute_difference_in_changes_between_members_as_percent_of_their_mean_size": null}}}, {"quantity": "the acceptor level, at which it turns negative, in eV above the valence-band top", "methods_and_checks": ["Each member is one guest atom in a supercell at one k-point, corrected for the cell's size, and usually by a larger cell in r²SCAN, which in narrow gaps has four. With VASP its structures were searched for in PBEsol and relaxed in r²SCAN, with rVV10 where that is named. The hybrids HSE06 and DD-RSH-CAM, in our DFT code, start mainly from those and from each other's, and r²SCAN's levels are set against HSE06's band edges, so the three aren't independent. Spin–orbit coupling is left out. Where an element has several sites, members may be on different ones. A value that isn't settled is left out, and the members' own records have further doubts. On 104 measured levels r²SCAN was 14% of the gap off on average, which passed our mark. It missed on 3d metals on a site and in Ge. On 105 measured levels HSE06 was 13% of the gap off on average, which passed our mark. It missed on 3d metals on a site, on interstitials and in Ge. On 98 measured levels DD-RSH-CAM was 16% of the gap off on average, which passed our mark. It missed on 3d metals on a site, on interstitials, in Ge, on single acceptors, on interstitial hydrogen and on 3d metals. The tests of the method as it's run here weren't blind: the calculation, and our rules for which values count, were refined after results on those cases had been seen, though nothing was fitted to them. In earlier blind tests against measurement, all three passed our mark on hydrogen and missed it on single donors, and r²SCAN passed it on 3d metals and missed it on single acceptors. A level in the gap is never negative, so the tally of signs says nothing here."], "members": [{"member": "La2O3 (Ia-3)", "note": "It is (0/−2) in each method.", "r²SCAN": 3.86, "HSE06": 3.81, "DD-RSH-CAM": 4.79}, {"member": "La2O3 (P-3m1)", "note": "It is (0/−2) in each method.", "r²SCAN": 3.56, "HSE06": 3.56, "DD-RSH-CAM": 4.3}, {"member": "LaAlO3 (R-3c)", "note": "It is (0/−2) in each method. It has no larger supercell.", "r²SCAN": 3.58, "HSE06": 3.56, "DD-RSH-CAM": 4.25}], "agreement": {"margin": 0.05, "all methods": {"on_each_member's_sign": {"agree": 3, "disagree": 0}, "on_each_pair's_order": {"agree": 2, "disagree": 0, "too_close_to_tell": 1}}, "HSE06 against r²SCAN": {"on_each_member's_sign": {"agree": 3, "disagree": 0}, "on_each_pair's_order": {"agree": 2, "disagree": 0, "too_close_to_tell": 1}, "mean_difference": -0.0233, "mean_absolute_difference_as_percent_of_the_mean_size": 0.6, "mean_absolute_difference_in_changes_between_members_as_percent_of_their_mean_size": 16.7}, "DD-RSH-CAM against r²SCAN": {"on_each_member's_sign": {"agree": 3, "disagree": 0}, "on_each_pair's_order": {"agree": 2, "disagree": 0, "too_close_to_tell": 1}, "mean_difference": 0.78, "mean_absolute_difference_as_percent_of_the_mean_size": 21.3, "mean_absolute_difference_in_changes_between_members_as_percent_of_their_mean_size": 86.7}}}, {"quantity": "formation energy from the elements at 0 K, with the Fermi level in mid-gap, in eV", "methods_and_checks": ["The guest comes from its element at 0 K, and any atom that it replaces returns to its own, so no compound limits their chemical potentials. The Fermi level is in the middle of HSE06's gap, and each method has its own lowest charge there. The elements have r²SCAN's structures and magnetic orders in each method, but for weak moments and moves worth under 0.05 eV, and any change that r²SCAN found in a larger supercell is added in each. Unless it's noted otherwise, the r²SCAN and rev-vdW-DF2 values are VASP's, shifted by our DFT code's difference from it on single points in r²SCAN. The HSE06 value comes from the same code and supercells as its levels, with no dispersion forces. The rev-vdW-DF2 value comes from single points in VASP on r²SCAN's structures and spins, at each charge within 0.5 eV of the lowest in r²SCAN. HSE06's and rev-vdW-DF2's formation energies haven't been checked against measurements."], "members": [{"member": "La2O3 (Ia-3)", "note": "HSE06's value rests on elemental La, and a hybrid is poorly suited to a metal with partly filled d bands.", "r²SCAN": 5.42, "HSE06": 5.68, "rev-vdW-DF2": 5.47}, {"member": "La2O3 (P-3m1)", "note": "HSE06's value rests on elemental La, and a hybrid is poorly suited to a metal with partly filled d bands.", "r²SCAN": 5.53, "HSE06": 5.65, "rev-vdW-DF2": 5.55}, {"member": "LaAlO3 (R-3c)", "note": "It has no larger supercell.", "r²SCAN": 6.71, "rev-vdW-DF2": 6.58}], "agreement": {"margin": 0.1, "all methods": {"on_each_member's_sign": {"agree": 3, "disagree": 0}, "on_each_pair's_order": {"agree": 2, "disagree": 0, "too_close_to_tell": 1}}, "rev-vdW-DF2 against r²SCAN": {"on_each_member's_sign": {"agree": 3, "disagree": 0}, "on_each_pair's_order": {"agree": 2, "disagree": 0, "too_close_to_tell": 1}, "mean_difference": -0.02, "mean_absolute_difference_as_percent_of_the_mean_size": 1.1, "mean_absolute_difference_in_changes_between_members_as_percent_of_their_mean_size": 14.0}, "HSE06 against r²SCAN": {"on_each_member's_sign": {"agree": 2, "disagree": 0}, "on_each_pair's_order": {"agree": 0, "disagree": 0, "too_close_to_tell": 1}, "mean_difference": 0.19, "mean_absolute_difference_as_percent_of_the_mean_size": 3.5, "mean_absolute_difference_in_changes_between_members_as_percent_of_their_mean_size": 127.3}}}]}